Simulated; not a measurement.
{"property": "hyperfine couplings of a paramagnetic defect, as ESR and ENDOR would see them", "host": "α-quartz SiO₂", "formula": "SiO2", "defect": "C on a site of Si next to a vacancy of Si", "symbol": "C_Si–v_Si", "charge": -3, "spin_S": "1/2", "method": "Every coupling is calculated by DFT, and not measured, in the plane-wave PAW program VASP 6.6.1 (a patched build), with the tensors as in Szász, Hornos, Marsman and Gali (Phys. Rev. B 88, 075202). Each is under its method's name: the screened hybrid HSE06; DD-PBE0, an unscreened hybrid with a share of 1/ε∞ = 0.417 of exact exchange (with ε∞ from r²SCAN in our DFT code); the meta-GGA r²SCAN; or the GGA PBEsol. With less exact exchange a trapped carrier tends to spread further. The cell has 144 sites, on r²SCAN's lattice from our DFT code, with the Γ point alone, a cutoff of 400 eV and the PAW files C, O and Si_GW. The starting structure and the spin came from an earlier search over sites, shapes and spins, in r²SCAN and HSE06 in our DFT code. HSE06 relaxed it at that spin, aiming at forces under 0.05 eV/Å. Each method was then made self-consistent at that one structure and spin, from HSE06's orbitals. The contact term includes VASP's perturbative term for the core's polarisation at C and O, which VASP finds with a GGA's potential in every method. It leaves out the frozen core's polarisation at Si. The calculation is scalar-relativistic, with no spin–orbit coupling, and so has no g shift and no orbital term. It has no vibrations either. Nuclear spins, moments and abundances are from EasySpin's table, after Stone (IAEA INDC(NDS)-0658 and 0650).", "lab_check": "For nuclei other than transition-metal guests' own, the method passed its check against 73 measured couplings of 45 centres: HSE06's median error in a coupling's size was 7%, with 65 within 30%. DD-PBE0's was 7%, r²SCAN's 10% and PBEsol's 19%. HSE06's median error in 16 measured quadrupole couplings' sizes was 8%, and 58 of 71 centres had the point group of their source's model. Signs weren't checked, and many of the measured values were read from abstracts or from others' tables. Another 8 measured centres have no finished calculation.", "known_error": "In tests in HSE06 on a few centres, the largest coupling of the atom with the most spin changed by up to 7% in a cell twice as large (5 centres, in SiC, AlN, Si₃N₄ and HfO₂), by up to 3% with a higher cutoff and finer grids (9 centres), and by under 1% when relaxed further (10). In the first two of those tests, weaker couplings changed by up to 11% and 6%. All of those were at the Γ point. For five more centres in smaller cells of InGaZnO₄, In₂O₃ and ZnO, three of them at a mean-value point, the higher cutoff and finer grids changed none by over 4%. In narrower gaps the spin reaches further, and the errors are larger: for Se⁺ in Si, in PBEsol, 512 sites on a mesh changed the nearest Si's coupling by about 20%, and a weaker one by over a factor of two. Each PAW file was tested on a few small radicals or free ions, against all-electron X2C in PySCF in the same functional, with the coupling's operator by our own code. Each isotope below has VASP's error in a for the worst test with s-like spin, and for the worst with pure p or d spin, whose a comes from polarisation alone, where there was such a test. Those errors are percentages of the all-electron HSE06 value, and a positive one lies on the side away from zero. With p or d spin, much of r²SCAN's and PBEsol's difference from HSE06 in a is this error in the core's treatment, so b and the atoms' spins compare the functionals more fairly. The field gradients weren't tested in that way. Quadrupole couplings of B, Zn, Ga, Ge and In may be somewhat off. Searching 61 defects again, with three times the random moves, found a lower state at 7 of their 183 stable charges (4%).", "definitions": "Couplings are for H = S·A·I, with the state's whole spin S, and include the sign of the isotope's magnetic moment. The isotropic part a is the contact term. The axial part b is half of the dipolar principal value of largest size, so an axial tensor has a + 2b along its axis and a − b across it. At g = 2, 28.0 MHz splits a line by 1 mT. Vzz is the electric field gradient's principal value of largest size, and η is |Vxx − Vyy|/|Vzz|. In the methods other than HSE06, b and Vzz are from the principal values whose axes lie nearest to HSE06's. An atom's spin is the net spin, in electrons, of all the space that is nearer to it than to any other atom, so a vacancy's is shared among its neighbours. The parts by angular momentum are those within its PAW sphere, which misses much of a diffuse orbital and can take in some of a neighbour's. Places are in Å from the defect's middle. They and the axes are in the Cartesian frame of the primitive cell below. A small v is a vacancy.", "notes": ["DD-PBE0 gathers the spin more tightly, and has a force of 0.7 eV/Å at this structure. In a host that screens so weakly HSE06 can still spread a hole too far."], "structure_in_HSE06": {"in_words": "One Si lies between the sites, with 4 O at 1.60 to 1.62 Å. One O lies between the sites, with 2 Si at 1.60 to 1.62 Å. One O lies between the sites, with 2 Si at 1.58 to 1.80 Å. One C lies 0.77 Å from a 4-fold site of Si, with 3 O at 1.20 to 1.35 Å. A 4-fold site of Si is empty, 1.62 Å from the Si, 2.39 Å from the O and 5.07 Å from the O. A 2-fold site of O is empty, 1.69 Å from the Si, 1.05 Å from the O and 3.65 Å from the O. A 2-fold site of O is empty, 2.73 Å from the Si, 1.64 Å from the O and 1.43 Å from the O. A 4-fold site of Si is empty, 2.83 Å from the Si, 2.53 Å from the O and 2.71 Å from the O. A host's atom between the sites, with an empty site beside it, has sometimes just swung aside, with its bonds whole.", "atoms_as_element_x_y_z_spin": ["Si 0.29 -1.13 -0.31 0.00", "O -0.04 0.23 0.47 0.00", "O 1.40 2.05 1.99 0.00", "C -2.89 -0.57 -3.96 0.00", "O -1.82 -0.49 -3.41 0.00", "O 2.71 -0.44 2.80 0.61", "O -3.70 0.46 -4.12 0.00", "O -3.31 -1.67 -4.61 0.00", "Si 0.49 1.74 0.75 0.00", "O -1.03 -2.05 -0.41 0.00", "O 1.47 -1.85 0.53 0.00", "O 0.79 -0.93 -1.84 0.00", "Si 1.56 3.09 3.45 0.00", "O 0.81 -1.40 3.54 0.34"]}, "spin_on_all_atoms_by_element": {"HSE06": {"C": 0.0, "O": 0.98, "Si": 0.02}, "DD-PBE0": {"C": 0.0, "O": 0.99, "Si": 0.01}, "r²SCAN": {"C": 0.0, "O": 0.98, "Si": 0.02}, "PBEsol": {"C": 0.0, "O": 0.97, "Si": 0.03}}, "isotopes": {"²⁹Si": {"I": "1/2", "γ/2π_MHz/T": -8.465, "natural_abundance_percent": 4.6832, "tests_on_radicals": {"with s-like spin": {"all_electron_a_in_HSE06_MHz": -416, "VASP's_error_percent": {"HSE06": 1, "r²SCAN": -5, "PBEsol": 2}}, "with pure p spin": {"all_electron_a_in_HSE06_MHz": -145, "VASP's_error_percent": {"HSE06": 3, "r²SCAN": -15, "PBEsol": 8}}, "VASP's_error_in_b_in_HSE06_percent": -1}}, "¹⁷O": {"I": "5/2", "γ/2π_MHz/T": -5.774, "Q_barn": -0.0256, "natural_abundance_percent": 0.038, "tests_on_radicals": {"with s-like spin": {"all_electron_a_in_HSE06_MHz": -275, "VASP's_error_percent": {"HSE06": 3, "r²SCAN": 15, "PBEsol": 6}}, "with pure p spin": {"all_electron_a_in_HSE06_MHz": -58.8, "VASP's_error_percent": {"HSE06": 5, "r²SCAN": 69, "PBEsol": 19}}, "VASP's_error_in_b_in_HSE06_percent": 2}}, "¹³C": {"I": "1/2", "γ/2π_MHz/T": 10.708, "natural_abundance_percent": 1.07, "tests_on_radicals": {"with s-like spin": {"all_electron_a_in_HSE06_MHz": 288, "VASP's_error_percent": {"HSE06": 1, "r²SCAN": 9, "PBEsol": 5}}, "with pure p spin": {"all_electron_a_in_HSE06_MHz": 83.2, "VASP's_error_percent": {"HSE06": 5, "r²SCAN": 40, "PBEsol": 19}}, "VASP's_error_in_b_in_HSE06_percent": 3}}}, "about_the_shells": "No symmetry was imposed on the runs. The approximate point group has those of the crystal's operations that keep the nearby atoms within 0.07 Å (0.2 Å in a flexible network, if its bonds match), and the main spins and their couplings within 15%, in HSE06 or on a mesh if one was run. Spins and tensors are averaged over it, since the supercell and its k-point often have less symmetry than the defect. Where they split like nuclei by more than that, the group found is too low. A shell is the nuclei of one element that lie about as far from the defect's middle and whose principal values match within about 5% of the largest, by symmetry or by chance. Its values are their mean, and its place, neighbours and axis are those of one of them. Only the defect's own atoms, those with the most spin and the most strongly coupled are given, and none that lies nearly as close to the defect's image in the next cell. The values are for one frozen structure, whose spin can be gathered on fewer atoms than ESR finds. A real centre that hops or tunnels between like distortions shows their average, and one on another of the host's sites may differ.", "approximate_point_group": "C1", "shells": [{"nucleus": "²⁹Si", "count": 1, "role": "the defect's own", "place_Å": "0.29 -1.13 -0.31", "from_the_nearest_atom_with_the_most_spin_Å": 4.0, "neighbours": "4 O at 1.60 to 1.62 Å", "spin_on_each_atom": {"HSE06": 0.0, "DD-PBE0": 0.0, "r²SCAN": 0.0, "PBEsol": 0.0}, "isotropic_a_MHz": {"HSE06": 0.03, "DD-PBE0": 0.02, "r²SCAN": 0.03, "PBEsol": 0.06}, "axial_b_MHz": {"HSE06": -0.21, "DD-PBE0": -0.21, "r²SCAN": -0.21, "PBEsol": -0.2}, "principal_values_in_HSE06_MHz": [-0.39, 0.28, 0.2], "axis_of_b_in_HSE06": "0.44 0.09 0.89"}, {"nucleus": "¹⁷O", "count": 1, "role": "the defect's own", "place_Å": "-0.04 0.23 0.47", "from_the_nearest_atom_with_the_most_spin_Å": 3.67, "neighbours": "2 Si at 1.60 to 1.62 Å", "spin_on_each_atom": {"HSE06": 0.0, "DD-PBE0": -0.001, "r²SCAN": 0.0, "PBEsol": 0.0}, "isotropic_a_MHz": {"HSE06": 0.08, "DD-PBE0": 0.09, "r²SCAN": 0.08, "PBEsol": 0.05}, "core's_part_of_a_in_HSE06_MHz": -0.02, "axial_b_MHz": {"HSE06": -0.16, "DD-PBE0": -0.17, "r²SCAN": -0.16, "PBEsol": -0.17}, "principal_values_in_HSE06_MHz": [0.27, -0.25, 0.21], "axis_of_b_in_HSE06": "0.60 -0.30 0.74", "quadrupole_coupling_eQVzz/h_MHz": {"HSE06": -5.74, "DD-PBE0": -5.84, "r²SCAN": -5.51, "PBEsol": -5.46}, "η_in_HSE06": 0.24}, {"nucleus": "¹³C", "count": 1, "role": "the defect's own", "place_Å": "-2.89 -0.57 -3.96", "from_the_nearest_atom_with_the_most_spin_Å": 8.78, "neighbours": "3 O at 1.20 to 1.35 Å", "spin_on_each_atom": {"HSE06": 0.0, "DD-PBE0": 0.0, "r²SCAN": 0.0, "PBEsol": 0.0}, "isotropic_a_MHz": {"HSE06": 0.0, "DD-PBE0": 0.0, "r²SCAN": 0.0, "PBEsol": 0.0}, "core's_part_of_a_in_HSE06_MHz": 0.0, "axial_b_MHz": {"HSE06": 0.06, "DD-PBE0": 0.07, "r²SCAN": 0.06, "PBEsol": 0.06}, "principal_values_in_HSE06_MHz": [0.13, -0.09, -0.04], "axis_of_b_in_HSE06": "0.36 0.65 0.67"}, {"nucleus": "¹⁷O", "count": 1, "role": "the one with the most spin in HSE06", "place_Å": "2.71 -0.44 2.80", "neighbours": "1 Si at 1.60 Å", "spin_on_each_atom": {"HSE06": 0.608, "DD-PBE0": 0.685, "r²SCAN": 0.58, "PBEsol": 0.537}, "spin_in_its_sphere_in_HSE06": {"s": 0.014, "p": 0.497}, "isotropic_a_MHz": {"HSE06": -84.0, "DD-PBE0": -98.3, "r²SCAN": -113, "PBEsol": -62.5}, "core's_part_of_a_in_HSE06_MHz": 78.7, "axial_b_MHz": {"HSE06": -93.7, "DD-PBE0": -106, "r²SCAN": -89.4, "PBEsol": -80.2}, "principal_values_in_HSE06_MHz": [-271, 10.8, 8.64], "axis_of_b_in_HSE06": "0.83 0.35 -0.43", "quadrupole_coupling_eQVzz/h_MHz": {"HSE06": -9.81, "DD-PBE0": -11.4, "r²SCAN": -9.23, "PBEsol": -8.25}, "η_in_HSE06": 0.65}, {"nucleus": "¹⁷O", "count": 1, "place_Å": "0.81 -1.40 3.54", "from_the_nearest_atom_with_the_most_spin_Å": 2.26, "neighbours": "1 Si at 1.58 Å", "spin_on_each_atom": {"HSE06": 0.345, "DD-PBE0": 0.283, "r²SCAN": 0.363, "PBEsol": 0.38}, "spin_in_its_sphere_in_HSE06": {"s": 0.018, "p": 0.29}, "isotropic_a_MHz": {"HSE06": -133, "DD-PBE0": -144, "r²SCAN": -145, "PBEsol": -113}, "core's_part_of_a_in_HSE06_MHz": 44.6, "axial_b_MHz": {"HSE06": -53.9, "DD-PBE0": -45.5, "r²SCAN": -56.1, "PBEsol": -56.5}, "principal_values_in_HSE06_MHz": [-241, -79.8, -79.4], "axis_of_b_in_HSE06": "0.65 0.71 -0.26", "quadrupole_coupling_eQVzz/h_MHz": {"HSE06": -5.64, "DD-PBE0": -4.93, "r²SCAN": -5.64, "PBEsol": -5.85}, "η_in_HSE06": 0.7}, {"nucleus": "²⁹Si", "count": 1, "place_Å": "3.79 -0.86 3.90", "from_the_nearest_atom_with_the_most_spin_Å": 1.6, "neighbours": "4 O at 1.60 to 1.64 Å", "spin_on_each_atom": {"HSE06": 0.005, "DD-PBE0": 0.003, "r²SCAN": 0.004, "PBEsol": 0.009}, "spin_in_its_sphere_in_HSE06": {"s": -0.004, "p": -0.003, "d": 0.008}, "isotropic_a_MHz": {"HSE06": 33.1, "DD-PBE0": 39.7, "r²SCAN": 32.4, "PBEsol": 27.6}, "axial_b_MHz": {"HSE06": -2.29, "DD-PBE0": -2.31, "r²SCAN": -2.3, "PBEsol": -2.4}, "principal_values_in_HSE06_MHz": [36.4, 34.3, 28.5], "axis_of_b_in_HSE06": "0.05 -0.51 0.86"}, {"nucleus": "²⁹Si", "count": 1, "place_Å": "-0.65 -0.97 3.97", "from_the_nearest_atom_with_the_most_spin_Å": 3.59, "neighbours": "4 O at 1.58 to 1.65 Å", "spin_on_each_atom": {"HSE06": 0.013, "DD-PBE0": 0.009, "r²SCAN": 0.013, "PBEsol": 0.017}, "spin_in_its_sphere_in_HSE06": {"s": 0.003, "p": 0.006, "d": 0.007}, "isotropic_a_MHz": {"HSE06": -21.0, "DD-PBE0": -18.6, "r²SCAN": -21.0, "PBEsol": -24.4}, "axial_b_MHz": {"HSE06": -4.77, "DD-PBE0": -4.29, "r²SCAN": -4.91, "PBEsol": -5.01}, "principal_values_in_HSE06_MHz": [-30.5, -16.5, -15.9], "axis_of_b_in_HSE06": "0.71 -0.68 -0.20"}, {"nucleus": "¹⁷O", "count": 1, "place_Å": "-1.39 -2.29 4.59", "from_the_nearest_atom_with_the_most_spin_Å": 4.84, "neighbours": "2 Si at 1.59 to 1.64 Å", "spin_on_each_atom": {"HSE06": 0.014, "DD-PBE0": 0.01, "r²SCAN": 0.018, "PBEsol": 0.022}, "spin_in_its_sphere_in_HSE06": {"s": 0.002, "p": 0.011}, "isotropic_a_MHz": {"HSE06": -14.4, "DD-PBE0": -10.9, "r²SCAN": -17.9, "PBEsol": -18.7}, "core's_part_of_a_in_HSE06_MHz": 1.68, "axial_b_MHz": {"HSE06": -2.54, "DD-PBE0": -1.87, "r²SCAN": -3.1, "PBEsol": -3.58}, "principal_values_in_HSE06_MHz": [-19.4, -11.9, -11.8], "axis_of_b_in_HSE06": "0.94 0.05 -0.34", "quadrupole_coupling_eQVzz/h_MHz": {"HSE06": -5.48, "DD-PBE0": -5.53, "r²SCAN": -5.24, "PBEsol": -5.21}, "η_in_HSE06": 0.18}], "agreement_between_methods": {"about": "Each is against HSE06. The overlap is 1 − Σ|s − s′|/Σ(|s| + |s′|) over all atoms, and is 1 where their spins are the same. The counts and the mean are over the shells above that have a principal value of 5 MHz or more in HSE06, and the mean is of the changes' sizes, in the principal value whose axis lies nearest to that of HSE06's largest.", "DD-PBE0": {"overlap_of_the_atoms'_spins": 0.92, "shells_with_the_same_sign_of_a": "5 of 5", "same_strongest_shell": true, "mean_change_in_the_largest_principal_value_percent": 14}, "r²SCAN": {"overlap_of_the_atoms'_spins": 0.97, "shells_with_the_same_sign_of_a": "5 of 5", "same_strongest_shell": true, "mean_change_in_the_largest_principal_value_percent": 8}, "PBEsol": {"overlap_of_the_atoms'_spins": 0.93, "shells_with_the_same_sign_of_a": "5 of 5", "same_strongest_shell": false, "mean_change_in_the_largest_principal_value_percent": 17}}, "host_crystal": {"space_group": "P3_221", "primitive_cell_Å": ["4.9192 0.0000 0.0000", "-2.4596 4.2602 0.0000", "0.0000 0.0000 5.4160"], "supercell_matrix": [[-2, 1, 0], [-2, -3, 0], [2, 1, 2]], "nearest_image_Å": 13}, "run_times": ["a rough start in PBEsol or PBEsol+U, an HSE06 relaxation, and the couplings in HSE06 and then in the three other methods, in VASP (143 atoms): 7,933 s on 16 vCPUs (AMD EPYC)."]}